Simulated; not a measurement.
{"formula": "W2MoTe2S4", "space_group": "P3m1", "property": "phonon spectrum", "method": {"name": "harmonic phonons by finite displacements in r²SCAN+rVV10", "program": "Our DFT code for the forces and phonopy 4.13 for the interpolation, with our own scripts for the force constants and sums", "known_error": "In our tests of r²SCAN, 11 of 136 crystals with a measured structure had an imaginary mode, and in 7 crystals whose lowest mode was at 20i to 73i cm⁻¹, VASP's lay within 9 cm⁻¹ of it."}, "notes": ["The force constants are from frozen waves at 4 distinct wavevectors, on a superlattice that is at least 6 Å across. The softest waves were calculated again with more k-points.", "The electrons are smeared by 0.15 eV, which weakens any anomaly that comes from the Fermi surface.", "The zone's boundary is listed only where a wave doubles the cell.", "In a metal an imaginary mode can depend on the functional: in our test on a compound without moments, one of about 70i cm⁻¹ in r²SCAN was a real 75 in PBEsol.", "The k-points can move a metal's low modes far: in our tests a denser mesh raised one by half in one metal, and made a large imaginary one real in another.", "The dispersion's lines are in the reciprocal axes of the conventional cell, and run from Γ up to the wave that doubles the primitive cell. A point with * is interpolated, which is least sure for the lowest branches, and can make a real mode imaginary. On a superlattice under 10 Å across, a low mode with * can be off by half or more, as one was in our test of HfVGe.", "A negative frequency is an imaginary one.", "The values leave out spin–orbit coupling."], "caution": "Some of these results are doubtful; see the notes after them.", "structure": {"cell": {"a": 3.275, "c": 20.295}, "sites": [["W", "1a", 0, 0, 0], ["W", "1b", "1/3", "2/3", 0.3038], ["Mo", "1a", 0, 0, 0.637], ["Te", "1b", "1/3", "2/3", 0.5432], ["Te", "1b", "1/3", "2/3", 0.7307], ["S", "1a", 0, 0, 0.2285], ["S", "1a", 0, 0, 0.3791], ["S", "1b", "1/3", "2/3", 0.0753], ["S", "1b", "1/3", "2/3", 0.9247]], "relaxed_in": "r²SCAN+rVV10", "starting_structure": "a calculated one from the Alexandria database"}, "values": {"has_imaginary_modes": true, "most_imaginary_frequency_cm-1": -9, "most_imaginary_at": "A", "highest_frequency_cm-1": 423, "optical_frequencies_at_gamma_cm-1": [4, 4, 21, 21, 31, 37, 119, 119, 176, 238, 238, 284, 284, 285, 285, 295, 339, 339, 339, 339, 411, 415, 420, 423], "frequencies_at_zone_boundary_cm-1": {"A": [-9, -9, 11, 11, 18, 20, 21, 21, 40, 119, 119, 176, 238, 238, 284, 284, 285, 285, 295, 339, 339, 339, 339, 410, 415, 420, 423], "M": [93, 94, 123, 124, 132, 134, 137, 141, 163, 165, 170, 192, 246, 257, 275, 305, 307, 320, 322, 326, 330, 349, 350, 353, 354, 399, 399], "L": [93, 94, 123, 124, 132, 134, 137, 141, 163, 165, 170, 192, 246, 257, 275, 305, 307, 320, 322, 326, 330, 349, 350, 353, 354, 399, 399]}, "dispersion_cm-1": {"(ζ, 0, 0)": {"ζ = 0": [0, 0, 0, 4, 4, 21, 21, 31, 37, 119, 119, 176, 238, 238, 284, 284, 285, 285, 295, 339, 339, 339, 339, 411, 415, 420, 423], "ζ = 1/4*": [66, 82, 84, 85, 86, 86, 94, 121, 121, 131, 156, 165, 242, 252, 284, 295, 296, 312, 313, 330, 331, 344, 345, 385, 386, 404, 409], "ζ = 1/2": [93, 94, 123, 124, 132, 134, 137, 141, 163, 165, 170, 192, 246, 257, 275, 305, 307, 320, 322, 326, 330, 349, 350, 353, 354, 399, 399]}, "(ζ, ζ, 0)": {"ζ = 0": [0, 0, 0, 4, 4, 21, 21, 31, 37, 119, 119, 176, 238, 238, 284, 284, 285, 285, 295, 339, 339, 339, 339, 411, 415, 420, 423], "ζ = 1/3*": [83, 137, 138, 140, 142, 154, 162, 162, 163, 164, 170, 175, 248, 259, 273, 317, 318, 321, 322, 326, 327, 340, 342, 343, 344, 395, 396], "ζ = 1/2": [93, 94, 123, 124, 132, 134, 137, 141, 163, 165, 170, 192, 246, 257, 275, 305, 307, 320, 322, 326, 330, 349, 350, 353, 354, 399, 399]}, "(0, 0, ζ)": {"ζ = 0": [0, 0, 0, 4, 4, 21, 21, 31, 37, 119, 119, 176, 238, 238, 284, 284, 285, 285, 295, 339, 339, 339, 339, 411, 415, 420, 423], "ζ = 1/4*": [-8, -8, 10, 10, 10, 21, 21, 27, 39, 119, 119, 176, 238, 238, 284, 284, 285, 285, 295, 339, 339, 339, 339, 411, 415, 420, 423], "ζ = 1/2": [-9, -9, 11, 11, 18, 20, 21, 21, 40, 119, 119, 176, 238, 238, 284, 284, 285, 285, 295, 339, 339, 339, 339, 410, 415, 420, 423]}}, "density_of_states": {"bin_width_cm-1": 25, "percent_of_modes": [0, 2, 3, 8, 8, 11, 10, 2, 0, 4, 4, 6, 12, 16, 4, 5, 5], "percent_imaginary": "<0.1"}, "mean_frequency_cm-1": null, "zero_point_energy_meV_per_atom": null, "vibrational_entropy_J_per_K_mol_atoms": null, "isochoric_heat_capacity_J_per_K_mol_atoms": null}, "ground_state": {"method": "r²SCAN+rVV10", "program": "our DFT code", "energy_above_hull_meV_per_atom": 88, "magnetic_order": "none"}, "notes_on_the_results": {"notes": ["There are imaginary modes at 1 of the 4 wavevectors that were calculated. The lowest calculated mode is 9i cm⁻¹ at A. It has 44% of its kinetic energy on W, 29% on Te, 15% on S and 11% on Mo, and moves the atoms mostly perpendicular to c. So the crystal, as calculated, would probably distort at 0 K, unless zero-point motion prevents it. Heat can make such a structure stable, which harmonic phonons can't show.", "The sums over the modes don't count as values, since they need every mode to be real. With every imaginary mode taken as a real one of the same size, the sums over the zone give a mean frequency of 236 cm⁻¹, a zero-point energy of 43.9 meV per atom, and at 298 K an entropy of 26.9 and a heat capacity of 22.0 J/(K·mol of atoms). The lowest gap in the spectrum runs from 192 to 238 cm⁻¹.", "It's calculated as a metal, without LO–TO splitting, so if the real crystal has a gap, the top of each band of modes may be too low.", "The remaining notes are on the crystal's structure and ground state.", "In r²SCAN+rVV10, a gap as narrow as this crystal's is often half the real one, or less.", "Spin–orbit coupling takes the ground state's density of states at the Fermi level from 0.00 to 0.04 per eV per atom."]}, "run_times": {"this_property": ["Our DFT code, r²SCAN+rVV10 single point, 74 runs: from 28 s (9 atoms, 1,800 k-points) to 2.9 min (18 atoms, 324 k-points) on 16 vCPUs, summing to 82 min.", "phonopy, phonon spectrum and thermal properties from given force constants (9 atoms): 3 s on 4 vCPUs (Intel Xeon).", "phonopy, phonon density of states from given force constants (9 atoms): 2 s on 4 vCPUs (Intel Xeon).", "phonopy, phonon dispersion from given force constants (9 atoms): 3 s on 4 vCPUs (Intel Xeon).", "Together these used 22 vCPU-hours."]}}